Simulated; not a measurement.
{"material": "amorphous SiO₂/largely crystalline HfO₂ with an oxide layer of 75% Pr and 25% Gd", "family": "dipole layers between amorphous silica and largely crystalline hafnia", "design": {"dopant": "Pr", "codopant": "Gd", "share": 25}, "added_cations_1e14_per_cm2": {"Gd": 1.81, "Pr": 5.44}, "method": "Learned potentials made this structure. NEP89 quenched the two films, and PET-MAD relaxed them, and then, with every mass set to 25 u, melted the middle of the stack at 5000 K, held it at 3200 K for 4.5 ps, cooled it to 1400 K in 9 ps and then to 100 K, and relaxed it. r²SCAN in VASP at 420 eV (PAW, Γ point, dipole correction) then relaxed it for up to 12 steps, towards 0.12 eV/Å. Atoms tagged 0 stayed where the potentials put them, and those tagged 2 moved as one body. A threshold shift is the vacuum step of a blank, which is the same stack with a layer of HfO₂, less this stack's. The learned potential is poor for open 4f shells, so it melted Y in place of Gd, and only the DFT relaxation tells the two apart. There Gd is trivalent, with its 4f electrons held in the core, so their levels are left out of the gap. The learned potential is poor for open 4f shells, so it melted La in place of Pr, and only the DFT relaxation tells the two apart. There Pr is trivalent, with its 4f electrons held in the core, so their levels are left out of the gap. Our DFT code has no PAW file of Eu, Gd or Yb with 4f in the core, so VASP calculated these cells. The undoped ones are our DFT code's.", "check_against_measurements": "This method missed its check: for six elements, differences between mean shifts were 0.32 V off, where 0.25 was allowed and predicting no change gives 0.44. That supports a large change's direction, and not its size. The other quantities are unchecked. Measured with Gd alone, in other stacks: about −0.35 V from a cap of unknown dose, though +0.11 V without the gate's silicon overlayer (Caraveo-Frescas et al., Applied Physics Letters, 2012). No measured shift was compared for Pr.", "limits": "There is no silicon channel, gate metal or fixed charge, and the layer was put at the interface by hand. The potentials have no explicit long-range electrostatics. PET-MAD's energies favour large dipoles more than r²SCAN's do, so it probably exaggerates differences between layers. The slab's free faces can set its gap. The melt's height is fixed by an assumed volume for each oxide, which the added thickness mostly repeats.", "note": "This is one small glass. Its step scatters from glass to glass by 0.6 to 1.2 V, depending on the layer, so only the mean of many is a prediction. A state's shares are of its weight inside VASP's PAW spheres, and another division would give other shares.", "caution": "Some of these results are doubtful; see the notes after them.", "zero_of_the_shifts": "The blank only adds HfO₂ to HfO₂, which should shift nothing, yet its vacuum step lies 0.26 ± 0.05 V from that of the stack with no layer, for an unknown cause. So the zero of these shifts is unsure by about that much, and those from the blank were mostly more negative than the measured ones.", "threshold_shift_of_all_cells_V": {"mean": -0.551, "standard_error": 0.065, "cells": 128, "mean_from_the_stack_with_no_layer": -0.287}, "r2SCAN": {"vacuum_step_hafnia_less_silica_eV": -3.029, "slab_gap_eV": 2.616, "highest_filled_state_shares": {"O": 0.97, "Si": 0.01, "Hf": 0.0, "Gd": 0.0, "Pr": 0.02}, "lowest_empty_state_shares": {"O": 0.14, "Si": 0.0, "Hf": 0.86, "Gd": 0.0, "Pr": 0.0}, "threshold_shift_V": 1.66, "largest_force_left_eV_per_angstrom": 0.202, "dopants": {"Gd": {"effective_coordination_number": 6.07, "oxygen_bond_angstrom": 2.376, "share_of_its_oxygens_on_Si": 0.67, "share_of_its_oxygens_on_Hf": 0.5}, "Pr": {"effective_coordination_number": 4.95, "oxygen_bond_angstrom": 2.367, "share_of_its_oxygens_on_Si": 0.64, "share_of_its_oxygens_on_Hf": 0.39}}, "Si_O_Si_bridges": 38, "oxygens_on_one_Si": 20, "O_O_bonds": 0}, "structure_from_the_learned_potentials": {"cell_angstrom": [10.5, 10.5, 30.0], "elements": "O O Si O O O O Si Si O O Si O O O Si O O Si Si Si O O Si O O O Si O O Si Si O O O O O Si Si O O O Si Si O O Si O O Si O O O O O O O O O Si O Si Si O O O O Si Si O O Si Hf O O O Hf Hf O O O Hf O Hf O Hf Hf O O Hf Hf O O O O Hf O O O O Hf Hf O Hf Hf O O O O O O O O O Hf Hf Hf Hf O O O O O Hf O O Hf O O O O Hf O O O Hf Hf O O O Hf O O O Gd O Pr O O Pr Pr O O O O Gd O O O O Pr Pr Pr O", "tags": "10001011101011000110110111110011001110110101000100010101111001010000100011221212111121222222212221121212211211221112122212211111111212221122122111111111111111111111", "positions_angstrom": [[10.237, 2.706, 10.735], [0.514, 7.755, 8.298], [7.578, 5.099, 6.337], [5.448, 2.96, 7.691], [10.416, 0.217, 11.951], [6.96, 9.418, 6.12], [1.027, 8.331, 11.596], [2.429, 2.764, 13.55], [3.058, 0.297, 9.859], [1.35, 4.02, 5.752], [7.629, 6.183, 15.48], [0.034, 3.964, 6.737], [1.946, 1.108, 10.72], [6.712, 0.044, 13.084], [3.249, 5.728, 5.983], [6.077, 6.374, 8.59], [7.47, 6.648, 5.763], [1.876, 6.309, 9.96], [0.605, 1.6, 11.427], [3.808, 7.034, 6.747], [4.759, 3.594, 11.683], [5.373, 4.982, 12.293], [5.039, 7.69, 5.918], [2.329, 0.297, 14.889], [1.152, 5.861, 12.609], [7.517, 1.261, 10.77], [5.566, 2.284, 12.114], [6.382, 6.156, 11.816], [6.71, 7.757, 8.024], [0.316, 5.029, 7.928], [7.932, 0.34, 9.528], [4.237, 8.618, 15.96], [4.504, 6.445, 8.121], [2.979, 3.756, 7.824], [3.144, 1.365, 13.947], [4.028, 10.033, 10.864], [9.843, 6.111, 9.991], [4.164, 3.02, 8.648], [1.862, 6.857, 11.512], [9.608, 8.741, 13.268], [4.05, 3.232, 5.5], [6.301, 7.595, 12.559], [5.555, 2.891, 6.084], [0.461, 9.405, 12.725], [9.461, 0.794, 8.931], [3.743, 1.508, 9.056], [9.966, 0.881, 7.401], [8.093, 9.316, 9.917], [0.534, 10.145, 7.089], [2.902, 4.169, 6.232], [2.411, 9.718, 8.828], [6.21, 6.366, 10.192], [6.595, 4.036, 5.572], [3.318, 7.092, 12.17], [0.008, 2.388, 7.124], [8.065, 2.459, 13.026], [7.907, 5.724, 12.055], [9.963, 7.258, 15.491], [1.615, 9.768, 13.829], [0.559, 6.25, 8.939], [9.084, 4.483, 6.171], [7.029, 1.468, 12.325], [1.488, 8.949, 7.742], [4.51, 3.753, 10.083], [8.576, 0.774, 6.591], [6.12, 1.372, 5.909], [6.996, 5.216, 7.872], [7.029, 0.372, 6.846], [9.198, 5.827, 15.606], [2.605, 8.134, 6.856], [6.599, 0.377, 8.47], [6.583, 7.89, 6.399], [1.048, 3.901, 20.471], [4.96, 8.988, 20.795], [6.496, 5.539, 24.492], [1.577, 0.291, 22.686], [6.155, 3.66, 20.475], [2.688, 9.038, 22.968], [2.207, 3.737, 14.822], [9.354, 3.789, 22.488], [9.844, 4.589, 14.804], [3.315, 5.618, 18.256], [10.253, 5.366, 20.312], [8.35, 9.057, 18.81], [4.054, 2.041, 24.456], [3.512, 8.736, 19.31], [0.102, 0.288, 24.073], [4.107, 0.292, 22.492], [9.302, 2.041, 24.448], [2.691, 2.041, 22.977], [7.938, 5.538, 22.964], [9.301, 5.544, 24.444], [6.498, 9.034, 24.493], [2.248, 2.047, 20.838], [1.245, 2.039, 24.5], [5.353, 0.285, 24.077], [4.104, 3.788, 22.493], [2.24, 5.562, 20.911], [3.673, 7.688, 14.77], [6.823, 3.786, 22.685], [0.51, 7.225, 17.27], [5.351, 7.286, 24.07], [7.552, 9.008, 20.819], [5.352, 3.787, 24.078], [7.94, 2.038, 22.97], [7.029, 7.524, 18.707], [5.012, 1.978, 20.483], [1.574, 3.789, 22.687], [6.941, 5.52, 20.871], [1.309, 1.138, 15.849], [9.352, 7.288, 22.481], [6.824, 0.287, 22.683], [9.789, 0.023, 19.328], [4.676, 4.244, 19.206], [5.958, 0.244, 20.484], [0.099, 3.789, 24.076], [0.222, 0.162, 17.32], [2.688, 5.54, 22.97], [1.244, 5.541, 24.494], [9.356, 0.292, 22.485], [1.921, 7.163, 18.923], [4.102, 7.286, 22.486], [6.497, 2.035, 24.496], [0.884, 0.523, 20.544], [10.255, 2.311, 20.279], [1.73, 0.476, 18.737], [8.605, 1.946, 19.109], [4.493, 10.463, 18.93], [4.477, 6.872, 19.516], [9.584, 5.428, 17.186], [1.927, 9.092, 20.776], [0.099, 7.288, 24.068], [9.819, 2.107, 17.465], [1.571, 7.289, 22.676], [4.054, 9.037, 24.443], [7.938, 9.038, 22.962], [6.159, 7.351, 20.544], [8.936, 9.615, 16.951], [6.822, 7.288, 22.675], [1.246, 9.036, 24.493], [0.729, 7.036, 20.573], [9.303, 9.039, 24.438], [4.052, 5.541, 24.448], [7.241, 0.371, 18.896], [2.86, 5.842, 14.079], [1.812, 5.805, 16.639], [4.624, 9.192, 12.775], [4.545, 5.333, 16.773], [1.142, 9.004, 16.821], [6.652, 5.487, 17.487], [7.854, 8.765, 14.788], [3.544, 10.105, 15.688], [7.322, 3.495, 18.798], [3.339, 3.636, 12.528], [1.913, 3.924, 18.598], [0.618, 3.766, 16.462], [3.821, 8.103, 17.423], [7.524, 2.013, 20.914], [5.818, 8.813, 15.72], [1.013, 2.386, 12.874], [9.523, 4.119, 12.349], [8.878, 7.762, 11.111], [3.591, 2.032, 18.686], [9.969, 7.821, 19.082]]}, "structure_after_r2SCAN": {"cell_angstrom": [10.5, 10.5, 30.0], "elements": "O O Si O O O O Si Si O O Si O O O Si O O Si Si Si O O Si O O O Si O O Si Si O O O O O Si Si O O O Si Si O O Si O O Si O O O O O O O O O Si O Si Si O O O O Si Si O O Si Hf O O O Hf Hf O O O Hf O Hf O Hf Hf O O Hf Hf O O O O Hf O O O O Hf Hf O Hf Hf O O O O O O O O O Hf Hf Hf Hf O O O O O Hf O O Hf O O O O Hf O O O Hf Hf O O O Hf O O O Gd O Pr O O Pr Pr O O O O Gd O O O O Pr Pr Pr O", "tags": "10001011101011000110110111110011001110110101000100010101111001010000100011221212111121222222212221121212211211221112122212211111111212221122122111111111111111111111", "positions_angstrom": [[10.502, 2.665, 10.488], [0.514, 7.755, 8.298], [7.578, 5.099, 6.337], [5.448, 2.96, 7.691], [10.402, 0.178, 11.731], [6.96, 9.418, 6.12], [0.922, 8.209, 11.522], [2.38, 2.685, 13.466], [3.166, 0.237, 9.827], [1.35, 4.02, 5.752], [7.205, 5.833, 15.096], [0.034, 3.964, 6.737], [2.148, 0.939, 10.896], [6.705, 0.054, 13.062], [3.249, 5.728, 5.983], [6.077, 6.374, 8.59], [7.47, 6.648, 5.763], [1.906, 6.279, 9.898], [0.707, 1.528, 11.302], [3.808, 7.034, 6.747], [4.766, 3.576, 11.675], [5.312, 4.994, 12.316], [5.039, 7.69, 5.918], [2.121, 0.239, 14.768], [1.195, 5.73, 12.523], [7.515, 1.261, 10.735], [5.614, 2.308, 12.136], [6.372, 6.114, 11.823], [6.71, 7.757, 8.024], [0.316, 5.029, 7.928], [7.936, 0.32, 9.508], [4.012, 8.646, 15.842], [4.504, 6.445, 8.121], [2.979, 3.756, 7.824], [3.061, 1.269, 13.899], [4.253, 9.928, 10.658], [9.888, 6.018, 10.038], [4.164, 3.02, 8.648], [1.853, 6.786, 11.454], [9.462, 8.78, 13.088], [4.05, 3.232, 5.5], [6.299, 7.574, 12.564], [5.555, 2.891, 6.084], [0.352, 9.367, 12.558], [9.461, 0.794, 8.931], [3.743, 1.508, 9.056], [9.966, 0.881, 7.401], [8.079, 9.298, 9.899], [0.534, 10.145, 7.089], [2.902, 4.169, 6.232], [2.411, 9.718, 8.828], [6.228, 6.357, 10.201], [6.595, 4.036, 5.572], [3.306, 7.104, 12.074], [0.008, 2.388, 7.124], [8.171, 2.451, 12.931], [7.896, 5.674, 12.041], [9.418, 7.171, 15.199], [1.497, 9.712, 13.673], [0.559, 6.25, 8.939], [9.084, 4.483, 6.171], [7.073, 1.481, 12.291], [1.488, 8.949, 7.742], [4.534, 3.748, 10.081], [8.576, 0.774, 6.591], [6.12, 1.372, 5.909], [6.996, 5.216, 7.872], [7.029, 0.372, 6.846], [8.799, 5.658, 15.23], [2.605, 8.134, 6.856], [6.599, 0.377, 8.47], [6.583, 7.89, 6.399], [0.604, 3.776, 20.025], [4.555, 8.812, 20.45], [5.908, 5.403, 24.081], [0.989, 0.155, 22.275], [5.714, 3.514, 20.002], [2.1, 8.902, 22.557], [2.114, 3.616, 14.754], [8.766, 3.654, 22.076], [9.62, 4.535, 14.419], [2.95, 5.552, 17.778], [9.79, 5.22, 19.87], [7.89, 8.931, 18.389], [3.466, 1.905, 24.045], [3.07, 8.543, 19.042], [-0.486, 0.152, 23.662], [3.519, 0.156, 22.081], [8.715, 1.905, 24.036], [2.103, 1.905, 22.566], [7.35, 5.402, 22.553], [8.713, 5.408, 24.032], [5.91, 8.898, 24.081], [1.761, 1.934, 20.455], [0.657, 1.903, 24.089], [4.765, 0.15, 23.666], [3.517, 3.652, 22.082], [1.731, 5.414, 20.537], [3.501, 7.805, 14.577], [6.236, 3.651, 22.274], [0.087, 7.114, 16.884], [4.764, 7.15, 23.659], [7.093, 8.88, 20.408], [4.764, 3.651, 23.667], [7.352, 1.902, 22.559], [6.631, 7.338, 18.307], [4.56, 1.871, 20.076], [0.987, 3.653, 22.276], [6.486, 5.361, 20.475], [0.994, 1.082, 15.611], [8.764, 7.152, 22.07], [6.236, 0.152, 22.272], [9.316, -0.119, 18.956], [4.3, 4.088, 18.639], [5.479, 0.103, 20.064], [-0.488, 3.653, 23.664], [-0.194, 0.06, 16.95], [2.1, 5.405, 22.559], [0.656, 5.406, 24.083], [8.768, 0.157, 22.074], [1.488, 7.018, 18.563], [3.514, 7.15, 22.075], [5.909, 1.899, 24.085], [0.387, 0.411, 20.142], [9.786, 2.188, 19.889], [1.249, 0.396, 18.38], [8.157, 1.782, 18.709], [3.987, 10.3, 18.651], [4.037, 6.668, 19.218], [9.214, 5.272, 16.811], [1.45, 8.962, 20.41], [-0.489, 7.152, 23.656], [9.364, 1.949, 17.094], [0.983, 7.153, 22.264], [3.466, 8.901, 24.031], [7.35, 8.902, 22.551], [5.745, 7.197, 20.113], [8.534, 9.528, 16.593], [6.234, 7.152, 22.264], [0.658, 8.9, 24.081], [0.24, 6.889, 20.143], [8.716, 8.904, 24.027], [3.465, 5.406, 24.037], [6.771, 0.225, 18.495], [2.928, 5.764, 14.065], [1.465, 5.796, 16.254], [4.536, 9.113, 12.621], [4.158, 5.352, 16.254], [0.719, 8.894, 16.48], [6.298, 5.312, 17.08], [7.573, 8.781, 14.473], [3.209, 10.102, 15.772], [6.92, 3.351, 18.386], [3.338, 3.552, 12.496], [1.51, 3.813, 18.194], [0.27, 3.592, 16.063], [3.481, 7.927, 17.194], [7.038, 1.879, 20.503], [5.586, 8.885, 15.679], [0.961, 2.332, 12.778], [9.616, 4.104, 12.01], [8.815, 7.682, 11.045], [3.104, 1.896, 18.314], [9.524, 7.707, 18.685]]}, "notes_on_the_results": {"known_limit": "Where our DFT code holds a lanthanide's 4f shell in the core, it uses pslibrary's PAW files with an added f projector. That projector was set by agreement with VASP, so a repeat in VASP isn't wholly independent. "}, "run_times": ["melt and quench of 2 cells with the learned potential PET-MAD, 64 runs (164 atoms): 1,934 to 5,823 s each on 4 vCPUs (AMD EPYC, Intel Xeon).", "r²SCAN relaxation in VASP, 128 runs (164 atoms): 898 to 4,539 s each on 16 vCPUs (AMD EPYC, Intel Xeon).", "HSE06 single point in VASP, 4 runs (164 atoms): 1,324 to 2,390 s each on 16 vCPUs (AMD EPYC, Intel Xeon)."]}